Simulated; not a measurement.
{"formula": "Sc2Ni3IrSi4", "space_group": "P-4m2", "property": "relaxed structure and formation energy", "method": {"name": "r²SCAN", "program": "dft", "known_error": "On alloys and other crystals with few anions or none in our tests, it missed measured formation enthalpies by 0.05 eV per atom and volumes by 1.5% on average. Its competing phases and elements may have used one too. Put on one zero, their energies agreed within 0.13 meV per atom in nine of ten, but about one magnetic run in fifty ended in another state."}, "notes": ["A learned potential took the relaxation's first steps, and DFT finished it. No distortion of lower symmetry was looked for, except any that an order of spins or orbitals brings, so the crystal may be unstable against one.", "The values with spin–orbit coupling rest on a further run, with no atom moved. All the others leave it out.", "The hull is built from a list of measured and predicted phases of these elements, in the same method. Most of those were relaxed by a learned potential and then loosely by DFT, which in a few left the potential's cell as it was.", "In our tests the cohesive energies of 22 transition metals missed by 0.4 eV per atom on average, and a compound carries its elements' errors in proportion.", "The states at the Fermi level are averaged over about 0.1 eV.", "A label such as Ni1 counts that element's sites, in the structure's order.", "Our list of phases has no other structure of this formula, so none was compared."], "structure": {"cell": {"a": 3.815, "c": 9.635}, "sites": [["Sc", "2g", 0, 0.5, 0.2592], ["Ni", "1a", 0, 0, 0], ["Ni", "2g", 0, 0.5, 0.6278], ["Ir", "1b", 0.5, 0.5, 0], ["Si", "1c", 0.5, 0.5, 0.5], ["Si", "1d", 0, 0, 0.5], ["Si", "2g", 0, 0.5, 0.857]], "relaxed_in": "r²SCAN", "before_relaxation": {"source": "a calculated one from the Alexandria database", "space_group": "P-4m2", "cell": {"a": 3.853, "c": 9.659}, "sites": [["Sc", "2g", 0, 0.5, 0.2595], ["Ni", "1a", 0, 0, 0], ["Ni", "2g", 0, 0.5, 0.6272], ["Ir", "1b", 0.5, 0.5, 0], ["Si", "1c", 0.5, 0.5, 0.5], ["Si", "1d", 0, 0, 0.5], ["Si", "2g", 0, 0.5, 0.8569]]}}, "values": {"formation_energy_eV_per_atom": -0.884, "energy_above_hull_meV_per_atom": 0, "cohesive_energy_eV_per_atom": 5.67, "band_gap_eV": 0.0, "states_at_fermi_level_per_eV_per_atom": 0.37, "unenhanced_sommerfeld_coefficient_mJ_per_K2_per_mol_of_atoms": 0.88, "density_g_per_cm3": 6.76, "volume_Å3_per_atom": 14.02, "magnetic_order": "none", "formation_energy_with_spin_orbit_eV_per_atom": -0.881, "band_gap_with_spin_orbit_eV": 0.0, "states_at_fermi_level_with_spin_orbit_per_eV_per_atom": 0.37, "dimensions_of_bonding": 3, "is_polar": false, "nearest_neighbours_Å": {"Ni–Si": 2.21, "Ir–Si": 2.35, "Sc–Ni": 2.91}, "neighbours": {"Sc": "6 Ni (4 at 2.91 and 2 at 3.14 Å), 8 Si (4 at 2.92 and 4 at 3.00 Å) and 2 Ir at 3.14 Å", "Ni1": "4 Si at 2.35 Å, 4 Ir at 2.70 Å and 4 Sc at 3.14 Å [distorted cuboctahedron]", "Ni2": "5 Si (1 at 2.21 and 4 at 2.27 Å) and 4 Sc at 2.91 Å", "Ir": "4 Si at 2.35 Å, 4 Ni at 2.70 Å and 4 Sc at 3.14 Å [distorted cuboctahedron]", "Si1 and Si2": "4 Ni at 2.27 Å, 4 Si at 2.70 Å and 4 Sc at 3.00 Å [distorted cuboctahedron]", "Si3": "3 Ni (1 at 2.21 and 2 at 2.35 Å), 2 Ir at 2.35 Å and 4 Sc at 2.92 Å"}, "shortest_distances_of_other_pairs_Å": {"Ni–Ni": 3.65, "Sc–Sc": 3.82, "Ir–Ir": 3.82}, "lowest_mixture_of_other_formulas": [{"formula": "ScNi2Si2", "space_group": "I4/mmm", "share_of_atoms": 0.6, "formation_energy_eV_per_atom": -0.806, "structure_is_from": "the Materials Project"}, {"formula": "ScIrSi", "space_group": "Pnma", "share_of_atoms": 0.21, "formation_energy_eV_per_atom": -1.234, "structure_is_from": "the Materials Project"}, {"formula": "ScNi6Si4", "space_group": "P-6m2", "share_of_atoms": 0.11, "formation_energy_eV_per_atom": -0.673, "structure_is_from": "Alexandria"}, {"formula": "Ir3Si5", "space_group": "P2_1/c", "share_of_atoms": 0.08, "formation_energy_eV_per_atom": -0.666, "structure_is_from": "the Materials Project"}], "energy_above_that_mixture_meV_per_atom": -14}, "notes_on_the_results": {"notes": ["The formation energy is relative to hcp Sc (ferromagnetic in r²SCAN, unlike the real metal; the moments lower it by about 40 meV per atom), ferromagnetic fcc Ni, fcc Ir and diamond Si.", "The relaxed crystal is itself among the listed phases, one from Alexandria.", "No lower state came from starting with parallel or opposed spins."]}, "run_times": {"relaxation_and_ground_state": ["The learned potential PET-OMat, first guess at the structure, which DFT may not use (10 atoms): 8 s on 4 vCPUs (AMD EPYC).", "r²SCAN single point, 8 runs: from 13 s (10 atoms, 256 k-points, light settings) to 64 s (20 atoms, 128 k-points, spin-polarised, light settings) on 4 vCPUs (AMD EPYC), summing to 3.8 min.", "r²SCAN single point (20 atoms, 128 k-points, spin-polarised, light settings): 27 s on 16 vCPUs (AMD EPYC).", "r²SCAN relaxation (10 atoms, 256 k-points, 6 steps): 29 s on 4 vCPUs (AMD EPYC).", "r²SCAN single point with band energies (10 atoms, 300 k-points, bands at 160 k-points): 12 s on 16 vCPUs (AMD EPYC).", "r²SCAN single point with density of states (10 atoms, 128 k-points, 1,024-point k-mesh for the density of states): 21 s on 4 vCPUs (AMD EPYC).", "r²SCAN+SOC single point with density of states (10 atoms, 128 k-points, 1,024-point k-mesh for the density of states): 33 s on 16 vCPUs (AMD EPYC).", "Together these used 38 vCPU-minutes."]}}